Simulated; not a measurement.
{"formula": "Zr4Co2In3Sn2", "space_group": "P2/m", "property": "relaxed structure and formation energy", "method": {"name": "r²SCAN", "program": "dft", "known_error": "On magnetic metals in our tests, it missed measured formation enthalpies by 0.08 eV per atom and volumes by 2% on average. Its competing phases and elements may have used any of our builds. Put on one zero, their energies agreed within 0.13 meV per atom in nine of ten, but about one magnetic run in fifty ended in another state."}, "notes": ["A learned potential took the relaxation's first steps, and DFT finished it. No distortion of lower symmetry was looked for, except any that an order of spins or orbitals brings, so the crystal may be unstable against one.", "The values with spin–orbit coupling rest on a further run, with no atom moved and the spins started along c. All the others leave it out.", "The hull is built from a list of measured and predicted phases of these elements, in the same method. Most of those were relaxed by a learned potential and then loosely by DFT, which in a few left the potential's cell as it was.", "In our tests the cohesive energies of 22 transition metals missed by 0.4 eV per atom on average, and a compound carries its elements' errors in proportion.", "The states at the Fermi level are averaged over about 0.1 eV.", "A label such as Zr1 counts that element's sites, in the structure's order.", "Our list of phases has no other structure of this formula, so none was compared.", "r²SCAN puts the magnetic metals Cr, Fe and Co too low in energy beside many of their compounds, so one that has been made can seem unstable, most of all where that element is among its competing phases. In our tests, the formation energies of CoSb, Co₂P, Zr₂Co, HfCo₂, FeGe, FeSi and Cr₃Si lay about 0.1 to 0.2 eV per atom above measured ones, but those of Pt's alloys with Cr or Fe (CrPt₃, FePt, FePt₃ and Fe₃Pt) lay about as far below. r²SCAN puts grey tin, the reference for Sn, about 0.1 eV per atom too far below white tin, the metal (against the real difference in Mehl et al., arXiv:2010.07168). So a metal's formation energy can be about 0.1 eV too high for each Sn atom, as our fit to measured intermetallics also finds, with a wide scatter. That changes its energy above the hull only where elemental Sn is a competing phase.", "r²SCAN can give a metal moments that are too large, or that the real one lacks, and can choose the wrong order."], "values": {"formation_energy_eV_per_atom": -0.403, "energy_above_hull_meV_per_atom": 55, "cohesive_energy_eV_per_atom": 4.58, "band_gap_eV": 0.0, "states_at_fermi_level_per_eV_per_atom": 0.45, "unenhanced_sommerfeld_coefficient_mJ_per_K2_per_mol_of_atoms": 1.06, "density_g_per_cm3": 7.88, "volume_Å3_per_atom": 20.38, "magnetic_order": "antiferromagnetic", "kind_of_order_is_decided_in_this_method": true, "net_moment_μB_per_formula_unit": 0.0, "formation_energy_with_spin_orbit_eV_per_atom": -0.405, "band_gap_with_spin_orbit_eV": 0.0, "states_at_fermi_level_with_spin_orbit_per_eV_per_atom": 0.45, "dimensions_of_bonding": 3, "is_polar": false, "nearest_neighbours_Å": {"Co–Co": 2.61, "Zr–Co": 2.66, "Co–Sn": 2.68, "Co–In": 2.87, "In–Sn": 2.97}, "neighbours": {"Zr1": "4 Co (2 at 2.66 and 2 at 2.71 Å), 2 Sn at 3.13 Å, 4 In (2 at 3.14 and 2 at 3.26 Å) and 3 Zr (2 at 3.28 and 1 at 3.36 Å)", "Zr2": "2 Co at 2.69 Å (75° apart), 4 Sn (2 at 3.06 and 2 at 3.15 Å), 4 In (2 at 3.12 and 2 at 3.15 Å) and 2 Zr at 3.28 Å", "Co": "1 Co at 2.61 Å, 6 Zr (2 at 2.66, 2 at 2.69 and 2 at 2.71 Å), 1 Sn at 2.68 Å and 1 In at 2.87 Å", "In1": "2 Sn at 2.97 Å, 4 In (2 at 3.00 and 2 at 3.28 Å) and 4 Zr at 3.12 Å", "In2": "1 Co at 2.87 Å, 4 In (1 at 3.00, 1 at 3.21 and 2 at 3.28 Å), 6 Zr (2 at 3.14, 2 at 3.15 and 2 at 3.26 Å) and 1 Sn at 3.29 Å", "Sn": "1 Co at 2.68 Å, 2 In at 2.97 and 3.29 Å, 6 Zr (2 at 3.06, 2 at 3.13 and 2 at 3.15 Å) and 2 Sn at 3.28 Å"}, "lowest_mixture_of_other_formulas": [{"formula": "ZrIn2", "space_group": "I4_1/amd", "share_of_atoms": 0.312, "formation_energy_eV_per_atom": -0.4, "structure_is_from": "the Materials Project"}, {"formula": "Co2ZrSn", "space_group": "Fm-3m", "share_of_atoms": 0.312, "formation_energy_eV_per_atom": -0.396, "structure_is_from": "the Materials Project"}, {"formula": "Zr5Sn4", "space_group": "P6_3/mcm", "share_of_atoms": 0.234, "formation_energy_eV_per_atom": -0.65, "structure_is_from": "the Materials Project"}, {"formula": "Zr4Co2In5", "space_group": "P2/m", "share_of_atoms": 0.143, "formation_energy_eV_per_atom": -0.404, "structure_is_from": "the Materials Project"}], "energy_above_that_mixture_meV_per_atom": 55}, "structure": {"cell": {"a": 7.531, "b": 3.284, "c": 9.081, "beta": 93.29}, "sites": [["Zr", "2m", 0.2921, 0, 0.5584], ["Zr", "2m", 0.3162, 0, 0.145], ["Co", "2n", 0.4309, 0.5, 0.3651], ["In", "1b", 0, 0.5, 0], ["In", "2n", 0.0502, 0.5, 0.3306], ["Sn", "2n", 0.3409, 0.5, 0.8507]], "relaxed_in": "r²SCAN", "before_relaxation": {"source": "a calculated one, made by putting other elements into a structure from the Materials Project or the Crystallography Open Database and relaxing it with the learned potential PET-OMat", "space_group": "P2/m", "cell": {"a": 7.594, "b": 3.331, "c": 8.996, "beta": 93.53}, "sites": [["Zr", "2m", 0.2982, 0, 0.5614], ["Zr", "2m", 0.3103, 0, 0.1544], ["Co", "2n", 0.4234, 0.5, 0.3667], ["In", "1b", 0, 0.5, 0], ["In", "2n", 0.0447, 0.5, 0.3358], ["Sn", "2n", 0.3483, 0.5, 0.8564]]}}, "notes_on_the_results": {"notes": ["The formation energy is relative to ω-Zr (lower in r²SCAN than its usual form), ferromagnetic fcc Co (lower in r²SCAN than its usual form), tetragonal In and grey Sn."]}, "run_times": {"relaxation_and_ground_state": ["The learned potential PET-OMat, first guess at the structure, which DFT may not use (11 atoms): 9 s on 4 vCPUs (AMD EPYC).", "r²SCAN single point, 2 runs (11 atoms): 20 s (48 k-points, spin-polarised) and 20 s (144 k-points, light settings) on 4 vCPUs (AMD EPYC).", "r²SCAN single point, 22 runs (spin-polarised): from 8 s (11 atoms, 144 k-points, light settings) to 30 s (11 atoms, 400 k-points) on 16 vCPUs (AMD EPYC), summing to 6.6 min.", "r²SCAN relaxation, 3 runs (11 atoms, spin-polarised): from 32 s (180 k-points, 6 steps) to 37 s (168 k-points, 5 steps) on 16 vCPUs (AMD EPYC), summing to 1.8 min.", "r²SCAN single point with band energies (11 atoms, 400 k-points, bands at 289 k-points, spin-polarised): 74 s on 16 vCPUs (AMD EPYC).", "r²SCAN single point with density of states (11 atoms, 108 k-points, 864-point k-mesh for the density of states, spin-polarised): 33 s on 16 vCPUs (AMD EPYC).", "r²SCAN+SOC single point with density of states (11 atoms, 108 k-points, 864-point k-mesh for the density of states): 2.7 min on 16 vCPUs (AMD EPYC).", "Together these used 3.5 vCPU-hours."]}}